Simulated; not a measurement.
{"formula": "Pd3Au4Al4", "space_group": "Immm", "property": "electric field gradients and quadrupole couplings", "method": {"name": "r²SCAN", "program": "our DFT code", "known_error": "These runs use's own PAW data, which differ from the ground state's."}, "notes": ["The gradients are for atoms at rest. Vzz is the tensor's principal value of largest size. A coupling is the size of eQVzz/h, for the isotope's tabulated quadrupole moment Q (Stone, IAEA, INDC(NDS)-0833, 2021). A site's number counts its element's sites in the structure's order.", "Spin–orbit coupling is left out, which can move the gradients at and beside Au. In our tests it moved some heavy elements' by next to nothing, and Bi's in Bi₂Se₃ by over half."], "caution": "Some of these results are doubtful; see the notes after them.", "values": {"sites": {"Pd1": {"Vzz_1e21_V_per_m2": 8.2, "asymmetry": 0.8, "isotope": "105Pd", "quadrupole_coupling_size_MHz": 131, "highest_NQR_line_MHz": 35.7}, "Pd2": {"Vzz_1e21_V_per_m2": -3.28, "asymmetry": 0.32, "isotope": "105Pd", "quadrupole_coupling_size_MHz": 52.4, "highest_NQR_line_MHz": 15.4}, "Au": {"Vzz_1e21_V_per_m2": -18.8, "asymmetry": 0.53, "Vzz_axis": "at 52° to its shortest bond (to Al)", "isotope": "197Au", "quadrupole_coupling_size_MHz": 249, "highest_NQR_line_MHz": 130}, "Al1": {"Vzz_1e21_V_per_m2": 0.69, "asymmetry": 0.68, "isotope": "27Al", "quadrupole_coupling_size_MHz": 2.43, "highest_NQR_line_MHz": 0.678}, "Al2": {"Vzz_1e21_V_per_m2": -1.61, "asymmetry": 0.14, "isotope": "27Al", "quadrupole_coupling_size_MHz": 5.72, "highest_NQR_line_MHz": 1.71}}}, "structure": {"cell": {"a": 2.97, "b": 7.392, "c": 15.913}, "sites": [["Pd", "2a", 0, 0, 0], ["Pd", "4j", 0.5, 0, 0.405], ["Au", "8l", 0, 0.3133, 0.3443], ["Al", "4h", 0, 0.206, 0.5], ["Al", "4i", 0, 0, 0.2659]], "relaxed_in": "r²SCAN", "starting_structure": "a calculated one from the Alexandria database"}, "ground_state": {"method": "r²SCAN", "program": "our DFT code", "energy_above_hull_meV_per_atom": 68, "magnetic_order": "none"}, "notes_on_the_results": {"notes": ["By Löwdin's projections in our DFT code, Au's d orbitals hold 9.65 electrons, and dxy + dx²−y² − (dxz + dyz)/2 − dz² is +0.05, with z along the axis of Vzz. These counts move charge from anions to cations, so they compare only between sites with like neighbours, and to about 0.03 electron. A positive imbalance makes Vzz more positive, but uneven p orbitals, which aren't counted, often outweigh it.", "The gradient at Pd1 and Pd2 is what is left of large parts that cancel. In our repeats of gradients over 0.3 × 10²¹ V/m² that passed our other checks, our DFT code's and VASP's sizes differed by over a quarter at 3 of 36 sites of Pd.", "The gradient at Au is less sure than the known error says. Those of linear gold(I) were 11 to 38% too small, and those of square-planar gold(III) up to 1.9 mm/s off, most of all where the measured one is near zero.", "At Pd1, Pd2, Al1 and Al2, a coarser mesh of k-points may change the gradient by up to a quarter, or by 0.04 × 10²¹ V/m² where it is small.", "Where the asymmetry is near 1, Vzz's sign and axis say little."]}, "run_times": {"this_property": ["Our DFT code, r²SCAN single point with electric field gradients (11 atoms, 1,080 k-points): 3.3 min on 4 vCPUs (Intel Xeon).", "Our DFT code, r²SCAN single point with electric field gradients on a coarser k-mesh as a check (11 atoms, 648 k-points): 36 s on 4 vCPUs (Intel Xeon).", "Our DFT code, r²SCAN single point (11 atoms, 648 k-points): 12 s on 16 vCPUs (AMD EPYC).", "Together these used 19 vCPU-minutes."]}}